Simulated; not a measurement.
{"formula": "C16H16N2O", "space_group": "P-1", "property": "refractive index and optical absorption", "method": {"name": "r²SCAN+rVV10 by independent particles, moved to HSE06's gap, without excitons, local fields, phonons or spin–orbit coupling", "program": "dft", "known_error": "In our tests on three crystals of molecules or rare-gas atoms the refractive index was 6 to 9% too high, partly because their relaxed cells are denser than the measured ones."}, "notes": ["Local fields, which are strong in a molecule or a molecular ion, would lower the index most along its bonds, and can halve the birefringence, though they hardly changed a carbonate's.", "The onsets rest on HSE06's gap, which is too narrow in such crystals, and leave out excitons, which lower a real edge and so take back much of that error, or reverse it. In our two tests, that gap lay 0.3 and 0.4 eV above the measured edge of absorption.", "Coordinates of k are in the reciprocal axes of the conventional cell.", "The remaining notes are on the crystal's structure and ground state.", "In a crystal of molecules, the gap in r²SCAN+rVV10 was typically 35 to 45% narrower than by G₀W₀ in our tests."], "values": {"refractive_index_at_long_wavelengths": 1.88, "electronic_permittivity": 3.52, "refractive_index_at_589_nm": 1.98, "refractive_index_at_589_nm_by_polarisation": {"at 32° from a": 1.75, "at 60° from a": 1.85, "at 19° from c": 2.3}, "birefringence_at_long_wavelengths": 0.405, "birefringence_at_589_nm": 0.551, "abbe_number": 8.8, "onset_of_direct_absorption_at_1_per_μm_eV": 3.08, "onset_above_band_gap_eV": 0.09, "onset_of_direct_absorption_at_10_per_μm_eV": 3.08, "direct_absorption_at_589_nm_per_μm": 0, "efficiency_of_an_ideal_solar_cell_0.5_μm_thick_by_direct_absorption_percent": 3.4}, "structure": {"cell": {"a": 8.26, "b": 8.521, "c": 9.87, "alpha": 88.21, "beta": 72.92, "gamma": 65.44}, "sites": [["C", "2i", 0.0158, 0.2393, 0.4758], ["C", "2i", 0.0785, 0.1118, 0.8237], ["C", "2i", 0.0823, 0.1385, 0.5792], ["C", "2i", 0.1267, 0.201, 0.334], ["C", "2i", 0.1446, 0.3782, 0.7825], ["C", "2i", 0.1626, 0.2306, 0.8532], ["C", "2i", 0.2137, 0.7092, 0.2284], ["C", "2i", 0.2229, 0.4846, 0.8115], ["C", "2i", 0.2613, 0.9961, 0.5373], ["C", "2i", 0.258, 0.1924, 0.9543], ["C", "2i", 0.3033, 0.0629, 0.2927], ["C", "2i", 0.321, 0.4439, 0.9098], ["C", "2i", 0.3224, 0.8822, 0.6411], ["C", "2i", 0.3388, 0.2973, 0.9814], ["C", "2i", 0.369, 0.9606, 0.3938], ["C", "2i", 0.4844, 0.709, 0.5976], ["H", "2i", 0.0176, 0.899, 0.0771], ["H", "2i", 0.0697, 0.4103, 0.7046], ["H", "2i", 0.076, 0.2803, 0.2544], ["H", "2i", 0.1211, 0.6517, 0.4932], ["H", "2i", 0.2073, 0.6007, 0.758], ["H", "2i", 0.229, 0.5749, 0.2223], ["H", "2i", 0.2896, 0.7226, 0.2975], ["H", "2i", 0.2761, 0.7366, 0.1222], ["H", "2i", 0.2702, 0.0778, 0.0093], ["H", "2i", 0.3906, 0.0338, 0.1827], ["H", "2i", 0.381, 0.5288, 0.9302], ["H", "2i", 0.3857, 0.276, 0.4483], ["H", "2i", 0.4163, 0.2644, 0.058], ["H", "2i", 0.4695, 0.6374, 0.5156], ["H", "2i", 0.5056, 0.8517, 0.3609], ["H", "2i", 0.4951, 0.6359, 0.6894], ["O", "2i", 0.2686, 0.8408, 0.8802], ["N", "2i", 0.0207, 0.8354, 0.2796], ["N", "2i", 0.2309, 0.9318, 0.7774]], "relaxed_in": "r²SCAN+rVV10", "starting_structure": "a measured one from the Crystallography Open Database"}, "ground_state": {"method": "r²SCAN+rVV10", "program": "dft", "energy_above_hull_meV_per_atom": 214, "magnetic_order": "none"}, "notes_on_the_results": {"notes": ["Every transition is moved up by 0.74 eV, which makes the least direct gap 3.08 eV, as in HSE06. The band gap in HSE06 is 2.99 eV, and without phonons nothing is absorbed between the two.", "The transition across r²SCAN+rVV10's least direct gap, at a point near k = (0.31, 0.35, 0.1), is weak: its Kane energy 2|p|²/m is 0.51 eV, as a mean over polarisations. The first transition at that point whose mean Kane energy is 1 eV or more lies 0.80 eV higher. But absorption is strong just above that gap, so the transition across the least direct gap doesn't describe the edge.", "Some polarisation reaches 1 per μm at 3.08 eV, and at 4.16 eV all of them do, a spread of 1.08 eV. The first polarisation lies at 25° from c and the last at 31° from b, 80° apart. In between, the strongest absorption falls back to 0.83 per μm, at 3.78 eV.", "Up to 10 eV, the mean ε₂, smoothed by 0.1 eV, has 6 peaks, of which the lowest in energy and the most prominent are 2.4 at 3.4 eV, 3.0 at 3.9 eV, 2.7 at 4.4 eV and 6.3 at 6.0 eV.", "Sunlight (AM1.5G) offers 1.9 mA/cm² above the band gap of 2.99 eV, of which a film 500 nm thick on a mirror, with no reflection at its front, absorbs 1.4 by direct transitions. With only the radiative loss of a perfect absorber with that gap, a film's efficiency would be 3.4%.", "The remaining notes are on the crystal's structure and ground state.", "Its volume ends 6% smaller than in the measured structure from which it began. The calculation leaves out thermal and zero-point expansion."]}, "run_times": {"this_property": ["HSE06 single point with band energies (70 atoms, 18 k-points, bands at 8 k-points): 52 s on 32 vCPUs (Intel Xeon).", "r²SCAN+rVV10 single point with independent-particle optics (70 atoms, 36 k-points, 251 bands, k·p interpolation between the k-points): 32 s on 16 vCPUs (AMD EPYC).", "r²SCAN+rVV10 single point with independent-particle optics (70 atoms, 36 k-points, 1 k-point for the optics, 88 empty bands): 63 s on 16 vCPUs (Intel Xeon).", "Together these used 53 vCPU-minutes."]}}